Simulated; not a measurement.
{"formula": "CaAgIn", "space_group": "Pnma", "property": "electric field gradients and quadrupole couplings", "method": {"name": "r²SCAN", "program": "dft", "known_error": "In our tests on 74 crystals, 83 quadrupole couplings of various elements lay typically 10% from the measured ones, and within 25% four times in five, though small ones can be far off."}, "notes": ["The gradients are for atoms at rest. Vzz is the tensor's principal value of largest size. A coupling is the size of eQVzz/h, for the isotope's tabulated quadrupole moment Q (Stone, IAEA, INDC(NDS)-0833, 2021).", "Spin–orbit coupling is left out, which can move the gradients at and beside In. In our tests it moved some heavy elements' by next to nothing, and Bi's in Bi₂Se₃ by over half."], "caution": "Some of these results are doubtful; see the notes after them.", "structure": {"cell": {"a": 7.427, "b": 4.68, "c": 8.475}, "sites": [["Ca", "4c", 0.0242, 0.25, 0.1862], ["Ag", "4c", 0.2761, 0.25, 0.8781], ["In", "4c", 0.159, 0.25, 0.5609]], "relaxed_in": "r²SCAN", "starting_structure": "a calculated one from the Open Quantum Materials Database"}, "values": {"sites": {"Ca": {"Vzz_1e21_V_per_m2": 1.22, "asymmetry": 0.47, "isotope": "43Ca", "quadrupole_coupling_size_MHz": 1.21, "highest_NQR_line_MHz": 0.252}, "Ag": {"Vzz_1e21_V_per_m2": 8.85, "asymmetry": 0.01}, "In": {"Vzz_1e21_V_per_m2": -7.56, "asymmetry": 0.94, "Vzz_axis": "at 34° to its shortest bond (to Ag)", "isotope": "115In", "quadrupole_coupling_size_MHz": 141, "highest_NQR_line_MHz": 21.8}}}, "ground_state": {"method": "r²SCAN", "program": "dft", "energy_above_hull_meV_per_atom": 0, "magnetic_order": "none"}, "notes_on_the_results": {"notes": ["By Löwdin's projections, In's p orbital along the axis of Vzz holds 1.01 electrons, and the two across it 0.84 each on average. These counts move charge from anions to cations, so they compare only between sites with like neighbours, and to about 0.03 electron. In our tests an imbalance of under 0.2 electron followed the gradient poorly.", "At Ca and Ag, a coarser mesh of k-points may change the gradient by up to a quarter, or by 0.04 × 10²¹ V/m² where it is small.", "Where the asymmetry is near 1, Vzz's sign and axis say little."]}, "run_times": {"this_property": ["r²SCAN single point with electric field gradients, 2 runs (12 atoms): 9 s (320 k-points) and 22 s (660 k-points) on 16 vCPUs.", "r²SCAN single point (12 atoms, 320 k-points): 10 s on 16 vCPUs (AMD EPYC).", "Together these used 11 vCPU-minutes."]}}